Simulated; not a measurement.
{"formula": "CaAuScTe3", "space_group": "Cmcm", "property": "spin–orbit splittings at the band edges", "method": {"name": "r²SCAN with spin–orbit coupling", "program": "dft", "known_error": "In our tests on 11 semiconductors with no atom heavier than tellurium, r²SCAN's split-off energies were typically 5% under the measured ones (in Carrier and Wei, arXiv:cond-mat/0403409), while its gaps are usually too narrow, and its spin splittings have had only one test against measurement (Sakano et al., arXiv:1205.3005)."}, "notes": ["The bands, and so the gap, were made self-consistent with spin–orbit coupling, with no atom moved.", "The crystal has an inversion, which with time reversal keeps every level twofold, so no band's spins are split.", "Coordinates of k are in the reciprocal axes of the conventional cell.", "The remaining notes are on the crystal's structure and ground state.", "The ground state's two gaps alone don't show whether spin–orbit coupling has inverted the bands.", "Without spin–orbit coupling, a narrow gap in r²SCAN+rVV10 of a compound of Sb, Te, Hg or Tl can be too wide as well as too narrow.", "With spin–orbit coupling a gap in r²SCAN+rVV10 is usually too narrow, unless the bands are inverted, so it needn't be nearer the real one than the gap without."], "caution": "Some of these results are doubtful; see the notes after them.", "structure": {"cell": {"a": 4.172, "b": 14.094, "c": 11.117}, "sites": [["Ca", "4c", 0, 0.2247, 0.25], ["Au", "4c", 0, 0.5354, 0.25], ["Sc", "4a", 0, 0, 0], ["Te", "4c", 0, 0.9044, 0.25], ["Te", "8f", 0, 0.3573, 0.5488]], "relaxed_in": "r²SCAN+rVV10", "starting_structure": "a calculated one from the Open Quantum Materials Database"}, "values": {"r²SCAN_gap_without_the_coupling_eV": 0.49, "r²SCAN_gap_with_the_coupling_eV": 0.31, "valence_top_at": "Γ", "conduction_bottom_at": "zone-boundary point k = (0, 1, 0)", "valence_spin_splitting_meV": 0, "valence_spin_splitting_coefficient_α_eV_Å": 0, "conduction_spin_splitting_meV": 0, "conduction_spin_splitting_coefficient_α_eV_Å": 0}, "ground_state": {"method": "r²SCAN+rVV10", "program": "dft", "energy_above_hull_meV_per_atom": 86, "magnetic_order": "none"}, "notes_on_the_results": {"notes": ["In so narrow a gap the coupling may have inverted the bands, which this calculation doesn't check.", "Without the coupling, the valence edge at Γ has three levels within 566 meV. With it, the second pair of levels there lies 265 meV lower than the first, and the third 940 meV lower. The closest fit to one threefold level has a split-off energy of 656 meV. That doesn't count as a value, since levels so far apart may be unrelated, and fit by chance.", "Without the coupling, the conduction edge isn't a threefold level that lies clear of the other bands, so it gets no split-off energy."]}, "run_times": {"this_property": ["r²SCAN single point, 2 runs (12 atoms): 9 s (40 k-points) and 16 s (144 k-points) on 4 vCPUs (AMD EPYC).", "r²SCAN single point with band energies (12 atoms, 80 k-points, bands at 99 k-points): 15 s on 16 vCPUs (AMD EPYC).", "r²SCAN single point with band energies (12 atoms, 80 k-points, bands at 8 k-points): 13 s on 4 vCPUs (AMD EPYC).", "r²SCAN+SOC single point with band energies (12 atoms, 81 k-points, with a search for the band edges over many further k-points): 21 s on 16 vCPUs (AMD EPYC).", "Together these used 12 vCPU-minutes."]}}